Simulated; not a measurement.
{"formula": "C8H11N3O6S", "space_group": "P-1", "property": "effective masses", "method": {"name": "r²SCAN+rVV10 without spin–orbit coupling or phonons, as the bare bands' conductivity masses, averaged over each edge's carriers at 300 K", "program": "The DFT code and BoltzTraP2 26.3.1"}, "notes": ["A carrier's mass is the harmonic mean over directions.", "The distance to the next band is the least at one k-point, among the states within 0.1 eV of the edge.", "A density-of-states mass gives the effective density of states at 300 K, and can lie under the conductivity mass where a band isn't parabolic.", "Values are capped at 50 mₑ. A heavier mass is only rough, and the interpolation's noise can make it far too light.", "Coordinates of k are in the reciprocal axes of the conventional cell.", "The remaining notes are on the crystal's structure and ground state.", "In a crystal of molecules, the gap in r²SCAN+rVV10 was typically 35 to 45% narrower than by G₀W₀ in our tests."], "values": {"electron_mass_mₑ": 5.7, "electron_masses_by_direction_mₑ": {"at 9° from [1−10]": 2.6, "at 2° from [110]": 7.2, "normal to the ab plane": "over 50"}, "electron_density_of_states_mass_mₑ": 6.2, "effective_density_of_conduction_states_at_300_K_per_cm3": 3.8e+20, "conduction_bottom_at": "zone-boundary point k = (0, 0, 0.5)", "distance_to_the_next_conduction_band_eV": 0.25, "hole_mass_mₑ": 32, "hole_masses_by_direction_mₑ": {"along a": 11, "at 16° from the normal to the ab plane": "over 50", "at 14° from the normal to the ac plane": "over 50"}, "hole_density_of_states_mass_mₑ": 15, "effective_density_of_valence_states_at_300_K_per_cm3": 1.4e+21, "valence_top_at": "Γ", "distance_to_the_next_valence_band_eV": 0.06}, "structure": {"cell": {"a": 7.324, "b": 8.744, "c": 10.075, "alpha": 84.84, "beta": 74.42, "gamma": 62.41}, "sites": [["C", "2i", 0.0237, 0.2705, 0.003], ["C", "2i", 0.189, 0.7042, 0.6016], ["C", "2i", 0.2085, 0.5399, 0.5849], ["C", "2i", 0.2267, 0.7956, 0.4875], ["C", "2i", 0.2626, 0.4685, 0.4518], ["C", "2i", 0.2851, 0.2948, 0.4359], ["C", "2i", 0.2827, 0.724, 0.3552], ["C", "2i", 0.2987, 0.5631, 0.3374], ["H", "2i", 0.0419, 0.1129, 0.8571], ["H", "2i", 0.0563, 0.4011, 0.1441], ["H", "2i", 0.1449, 0.7594, 0.7041], ["H", "2i", 0.2004, 0.3383, 0.6646], ["H", "2i", 0.2158, 0.9217, 0.5011], ["H", "2i", 0.2652, 0.5586, 0.8836], ["H", "2i", 0.2821, 0.1135, 0.8561], ["H", "2i", 0.2737, 0.694, 0.9936], ["H", "2i", 0.2901, 0.2821, 0.0173], ["H", "2i", 0.3419, 0.5077, 0.235], ["H", "2i", 0.3565, 0.1222, 0.2982], ["O", "2i", 0.113, 0.969, 0.195], ["O", "2i", 0.1749, 0.4527, 0.6982], ["O", "2i", 0.2578, 0.2074, 0.5351], ["O", "2i", 0.3364, 0.2424, 0.3064], ["O", "2i", 0.4486, 0.7189, 0.0929], ["O", "2i", 0.4422, 0.9276, 0.2405], ["N", "2i", 0.1222, 0.1608, 0.8947], ["N", "2i", 0.1326, 0.3204, 0.0596], ["N", "2i", 0.187, 0.668, 0.9437], ["S", "2i", 0.3228, 0.8441, 0.2103]], "relaxed_in": "r²SCAN+rVV10", "starting_structure": "a measured one from the Crystallography Open Database"}, "ground_state": {"method": "r²SCAN+rVV10", "program": "dft", "energy_above_hull_meV_per_atom": 138, "magnetic_order": "none"}, "notes_on_the_results": {"notes": ["The conduction band comes within 0.02 eV of its bottom at Γ too.", "Electrons, whose edge lies at the zone-boundary point k = (0, 0, 0.5): 2.58 mₑ at 9° from [1−10], 7.23 at 2° from [110] and 940 normal to the ab plane, with a harmonic mean of 5.69. Their band comes within 0.02 eV of that edge at Γ, where the gap counts as direct. Their density-of-states mass, with all bands and valleys, is 6.15 mₑ. At the edge's own wavevector, the next band lies 0.54 eV higher. Among the states within 0.1 eV of the edge, that vertical distance falls to about 0.25 eV.", "Holes, whose edge lies at Γ: 11.3 mₑ along a, 290 at 16° from the normal to the ab plane and 2200 at 14° from the normal to the ac plane, with a harmonic mean of 32.3. Their density-of-states mass, with all bands and valleys, is 14.9 mₑ. At the edge's own wavevector, the next band lies 0.19 eV lower. Among the states within 0.1 eV of the edge, that vertical distance falls to about 0.06 eV.", "The remaining notes are on the crystal's structure and ground state.", "Its volume ends 5% smaller than in the measured structure from which it began. The calculation leaves out thermal and zero-point expansion."], "on_the_method": {"known_error": "We have no test on crystals of molecules or on bands as narrow as its electrons' and holes', whose masses depend strongly on the functional, and whose real carriers often hop as small polarons."}}, "run_times": {"this_property": ["r²SCAN+rVV10 single point with band energies, 4 runs (58 atoms, 18 k-points): from 33 s (bands at 62 k-points) to 45 s (bands at 320 k-points) on 16 vCPUs, summing to 2.6 min.", "BoltzTraP2, band interpolation and Boltzmann transport (58 atoms, 5 bands, 322 irreducible k-points): 4 s on 4 vCPUs (AMD EPYC).", "Together these used 42 vCPU-minutes."]}}